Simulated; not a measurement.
{"formula": "Zr4FeSi", "space_group": "P4/mcc", "property": "magnetic ground state among collinear orders", "method": {"name": "r²SCAN", "program": "dft", "known_error": "On metals of V to Ni other than oxides and halides in our tests, it told rightly whether a magnet has a net moment or is an antiferromagnet in 82 of 96, made strong magnets' net moments 14% too large on average, and gave moments to 13 of 22 that have no magnetic order. Its competing phases and elements may have used any of our builds. Put on one zero, their energies agreed within 0.13 meV per atom in nine of ten, but about one magnetic run in fifty ended in another state."}, "notes": ["The moments are spins alone, and a site's is that within a sphere whose radius is about 0.4 of its atom's shortest bond.", "Moments that are too large can reverse the polarisation's sign, as they do in iron.", "r²SCAN puts the magnetic metals Cr, Fe and Co too low in energy beside many of their compounds, so one that has been made can seem unstable, most of all where that element is among its competing phases.", "In our tests r²SCAN made most magnetic metals' net moments too large, a few by over half. A weak moment can be several times too large, and even a large one may not be real."], "caution": "Some of these results are doubtful; see the notes after them.", "structure": {"cell": {"a": 6.635, "c": 5.268}, "sites": [["Zr", "8m", 0.1588, 0.3376, 0], ["Fe", "2a", 0, 0, 0.25], ["Si", "2c", 0.5, 0.5, 0.25]], "relaxed_in": "r²SCAN", "starting_structure": "a calculated one from the Alexandria database"}, "values": {"magnetic_order": "ferromagnetic", "kind_of_order_is_decided_in_this_method": true, "net_moment_μB_per_formula_unit": 0.83, "magnetisation_T": 0.083, "site_moments_μB": {"Zr": -0.19, "Fe": 2.32}, "spin_polarisation_at_fermi_level_percent": -2, "list_of_orders": [{"order": "parallel spins", "energy_meV_per_magnetic_atom": 0}, {"order": "spins opposed in none of the Fe–Fe pairs at 2.63 Å and 1/4 at 6.63 Å", "energy_meV_per_magnetic_atom": 23}, {"order": "spins opposed in none of the Fe–Fe pairs at 2.63 Å and half at 6.63 Å", "energy_meV_per_magnetic_atom": 39}, {"order": "spins opposed in none of the Fe–Fe pairs at 2.63 Å and all at 6.63 Å", "energy_meV_per_magnetic_atom": 47}, {"order": "spins opposed in all of the Fe–Fe pairs at 2.63 Å and all at 6.63 Å", "energy_meV_per_magnetic_atom": 282}]}, "ground_state": {"method": "r²SCAN", "program": "dft", "energy_above_hull_meV_per_atom": 78}, "notes_on_the_results": {"notes": ["By their coarse meshes of k-points, the list's energies can be several meV off.", "The polarisation is averaged over about 0.1 eV, and is negative since it favours the minority spin.", "This is the lowest state found from 16 collinear starts. The list's distances and energies, per Fe, are from rougher runs with fewer k-points, on the structure relaxed from parallel spins. With the two compared states relaxed and with the full k-points, the best other state of short period (spins opposed in none of the pairs at 2.63 Å and half at 6.63 Å) lies 39 meV per Fe higher. An order that turns over less often, as with two layers up and two down, or unevenly, as with one spin in four, lies closer to parallel spins, at +23 meV per Fe with the full k-points, but isn't counted as the best other state. The list leaves out further states, from +168 up."]}}